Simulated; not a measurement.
{"formula": "ZnB12O14(OH)10", "space_group": "P2_1/c", "property": "relaxed structure and ground state", "method": {"name": "vdW-DF-cx", "program": "VASP 6.6.1", "in_general": "The crystal is relaxed with density functional theory in VASP, a plane-wave PAW code, using vdW-DF-cx, a nonlocal van der Waals functional, with spin. DFT starts from a learned potential's guess (PET-MAD or PET-OMat) where that lies near the starting structure, and from the starting structure too where the guess goes far. A few collinear magnetic orders are tried wherever a moment survives, and the relaxation keeps the starting symmetry unless such an order lowers it. All this is at 0 K, for perfectly ordered crystals, without zero-point energy, spin–orbit coupling or a Hubbard U. VASP gives the energies, forces and stresses, and our own optimiser moves the atoms and the cell, with the stress corrected for the finite cutoff."}, "structure": {"cell": {"a": 11.498, "b": 8.594, "c": 8.678, "beta": 102.42}, "sites": [["Zn", "2a", 0, 0, 0], ["H", "4e", 0.1836, 0.1167, 0.3471], ["H", "4e", 0.2107, 0.6395, 0.5036], ["H", "4e", 0.2571, 0.5937, 0.0613], ["H", "4e", 0.324, 0.2229, 0.7032], ["H", "4e", 0.4095, 0.095, 0.9295], ["B", "4e", 0.0206, 0.2478, 0.7515], ["B", "4e", 0.0848, 0.5176, 0.203], ["B", "4e", 0.1465, 0.2035, 0.5556], ["B", "4e", 0.2816, 0.0424, 0.1372], ["B", "4e", 0.3449, 0.603, 0.8913], ["B", "4e", 0.4719, 0.5983, 0.706], ["O", "4e", 0.0097, 0.0785, 0.7677], ["O", "4e", 0.0496, 0.2129, 0.0996], ["O", "4e", 0.0833, 0.6751, 0.2212], ["O", "4e", 0.1311, 0.2025, 0.3803], ["O", "4e", 0.1592, 0.4553, 0.1141], ["O", "4e", 0.1865, 0.5326, 0.5218], ["O", "4e", 0.2656, 0.2165, 0.1176], ["O", "4e", 0.2726, 0.0062, 0.3008], ["O", "4e", 0.3196, 0.6581, 0.0286], ["O", "4e", 0.3979, 0.0026, 0.1085], ["O", "4e", 0.4207, 0.1403, 0.8278], ["O", "4e", 0.4451, 0.8434, 0.3433]], "relaxed_in": "vdW-DF-cx", "starting_structure": "a measured one from the Crystallography Open Database", "before_relaxation": {"space_group": "P2_1/c", "cell": {"a": 11.562, "b": 8.581, "c": 8.677, "beta": 102.61}, "sites": [["Zn", "2a", 0, 0, 0], ["H", "4e", 0.1726, 0.133, 0.361], ["H", "4e", 0.201, 0.619, 0.493], ["H", "4e", 0.2822, 0.594, 0.0649], ["H", "4e", 0.3103, 0.233, 0.683], ["H", "4e", 0.4172, 0.1012, 0.911], ["B", "4e", 0.0218, 0.2497, 0.7535], ["B", "4e", 0.0848, 0.5156, 0.2047], ["B", "4e", 0.147, 0.2046, 0.5599], ["B", "4e", 0.2821, 0.0395, 0.1416], ["B", "4e", 0.3512, 0.5973, 0.8976], ["B", "4e", 0.4724, 0.596, 0.7087], ["O", "4e", 0.0118, 0.0806, 0.7706], ["O", "4e", 0.0515, 0.2113, 0.1034], ["O", "4e", 0.0814, 0.6727, 0.2213], ["O", "4e", 0.1302, 0.2005, 0.3848], ["O", "4e", 0.1601, 0.4531, 0.1195], ["O", "4e", 0.1858, 0.5353, 0.5293], ["O", "4e", 0.2643, 0.2136, 0.1195], ["O", "4e", 0.2756, 0.0048, 0.3054], ["O", "4e", 0.3314, 0.6498, 0.037], ["O", "4e", 0.3965, 0.0004, 0.111], ["O", "4e", 0.4225, 0.1394, 0.8262], ["O", "4e", 0.4498, 0.8497, 0.3487]]}}, "values": {"volume_Å3_per_atom": 8.91, "density_g_per_cm3": 2.34, "formation_energy_eV_per_atom": -1.984, "band_gap_eV": 5.93, "least_direct_gap_eV": 5.93, "magnetic_order": "none"}, "measured": ["The calculation began from the structure of COD 1562654 (Yang et al., Journal of Solid State Chemistry, 2013, doi:10.1016/j.jssc.2013.02.017)."], "notes_on_the_results": {"notes": ["Relaxed ZnB₁₂O₁₄(OH)₁₀: space group P2_1/c, 94 atoms in the primitive cell, 8.91 Å³ per atom, 2.34 g/cm³", "Neighbours: Zn has 6 O (2 at 2.05, 2 at 2.13 and 2 at 2.15 Å) [ZnO₆ octahedron, angles 83 to 97°]. H1 and H4 have 1 O at 1.03 Å, and face 1 O at 1.51 to 1.55 Å (O–H···O 173 to 175°). H2 has 1 O at 0.98 Å, and faces 1 O at 2.13 Å (O–H···O 158°). H3 and H5 have 1 O at 1.00 Å, and face 1 O at 1.76 to 1.77 Å (O–H···O 171 to 175°). B1, B3 and B4 have 4 O at 1.43 to 1.56 Å. B2, B5 and B6 have 3 O at 1.36 to 1.40 Å. O1 and O2 have 2 B at 1.40 to 1.47 Å (117 to 118° apart) and 1 Zn at 2.05 to 2.15 Å. O3, O5, O8, O10 and O12 have 2 B at 1.36 to 1.48 Å (119 to 122° apart). O4 and O7 have 1 H at 1.03 Å and 2 B at 1.49 to 1.56 Å (B–O–B 124 to 129°). O6 has 1 H at 0.98 Å, 1 B at 1.46 Å and 1 Zn at 2.13 Å (B–O–Zn 126°). O9 and O11 have 1 H at 1.00 Å and 1 B at 1.37 to 1.38 Å.", "The strongest bonds, judged by their lengths, form layers, and the shortest contact between those is H–O at 1.55 Å. Between atoms other than H it is O–O at 2.57 Å.", "DFT ends in this structure both from the starting structure and from a learned potential's guess.", "Formation energy: −1.984 eV per atom, from hcp Zn (space group P6_3/mmc), H₂ molecules, α-rhombohedral B (space group R-3m) and O₂ molecules.", "Magnetism: no moments survive from a start with parallel spins.", "Band gap (vdW-DF-cx): 5.93 eV, direct, at Γ. The valence bands are as high at the zone-boundary point k = (0.5, 0, 0), to within 0.01 eV. Here k is in the reciprocal axes of the conventional cell."]}, "run_times": {"this_calculation": ["The learned potential PET-MAD, first guess at the structure, which DFT may not use (94 atoms): 59 s on 4 vCPUs (AMD EPYC).", "VASP, vdW-DF-cx single point, 2 runs (94 atoms, 8 k-points, spin-polarised, light settings): 10 to 11 min each on 32 vCPUs (AMD EPYC).", "The learned potential PET-OMat, finite-difference Hessian to precondition DFT's relaxation, 3 runs (94 atoms): 46 to 52 s each on 4 vCPUs (AMD EPYC), summing to 2.4 min.", "VASP, vdW-DF-cx relaxation, 3 runs (94 atoms): from 54 min (30 k-points, 3 steps) to 1.7 h (4 k-points, 18 steps) on 32 vCPUs (AMD EPYC), summing to 3.6 h.", "VASP, vdW-DF-cx single point with band energies (94 atoms, 12 k-points, bands at 59 k-points): 67 min on 32 vCPUs (AMD EPYC).", "Together these used 163 vCPU-hours."]}}